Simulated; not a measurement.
{"formula": "BeAlSiO4(OH)", "space_group": "P2_1/c", "property": "spin–orbit splittings at the band edges", "method": {"name": "r²SCAN with spin–orbit coupling", "program": "dft", "known_error": "In our tests on 11 semiconductors with no atom heavier than tellurium, r²SCAN's split-off energies were typically 5% under the measured ones (in Carrier and Wei, arXiv:cond-mat/0403409), while its gaps are usually too narrow, and its spin splittings have had only one test against measurement (Sakano et al., arXiv:1205.3005)."}, "notes": ["The bands, and so the gap, were made self-consistent with spin–orbit coupling, with no atom moved.", "The crystal has an inversion, which with time reversal keeps every level twofold, so no band's spins are split.", "Coordinates of k are in the reciprocal axes of the conventional cell.", "The remaining notes are on the crystal's structure and ground state.", "The gap in r²SCAN is typically 20 to 30% too narrow, by our tests."], "structure": {"cell": {"a": 4.632, "b": 14.328, "c": 4.778, "beta": 100.26}, "sites": [["Be", "4e", 0.043, 0.1989, 0.3262], ["Al", "4e", 0.4574, 0.555, 0.2486], ["H", "4e", 0.512, 0.2043, 0.4783], ["Si", "4e", 0.0362, 0.6004, 0.6771], ["O", "4e", 0.0261, 0.7002, 0.8434], ["O", "4e", 0.1517, 0.6229, 0.3789], ["O", "4e", 0.2631, 0.5324, 0.8815], ["O", "4e", 0.2891, 0.0532, 0.8991], ["O", "4e", 0.3789, 0.168, 0.3418]], "relaxed_in": "r²SCAN", "starting_structure": "a measured one from the Crystallography Open Database"}, "values": {"r²SCAN_gap_without_the_coupling_eV": 6.35, "r²SCAN_gap_with_the_coupling_eV": 6.35, "valence_top_at": "zone-boundary point k = (0, 0, 0.5)", "conduction_bottom_at": "Γ", "valence_spin_splitting_meV": 0, "valence_spin_splitting_coefficient_α_eV_Å": 0, "conduction_spin_splitting_meV": 0, "conduction_spin_splitting_coefficient_α_eV_Å": 0}, "ground_state": {"method": "r²SCAN", "program": "dft", "energy_above_hull_meV_per_atom": 0, "magnetic_order": "none"}, "notes_on_the_results": {"notes": ["Without the coupling, neither edge is a threefold level that lies clear of the other bands, so no split-off energy is given."]}, "run_times": {"this_property": ["r²SCAN+SOC single point with band energies (36 atoms, 30 k-points, with a search for the band edges over many further k-points): 27 s on 16 vCPUs (AMD EPYC)."]}}